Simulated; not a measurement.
{"formula": "Ti2Co2Pt", "space_group": "P4/mbm", "property": "Bader charges", "method": {"name": "r²SCAN, with Bader's analysis of the density", "program": "our DFT code", "known_error": "In our tests on over 100 crystals, our DFT code's and VASP's mean charges of an element differed by 0.01 e in the median, and by about 0.3 e at most, in perchlorates, where our DFT code's match a calculation with all the electrons."}, "notes": ["A Bader charge is not an oxidation state: in a salt it's usually smaller, and in an alloy it also counts how the atoms share the space.", "Our own script averages the atoms' charges, and gives any maximum of the density on a bond between two like atoms of a non-metal or metalloid to those atoms.", "Electrons between the atoms, as in an electride, count as an atom's unless the density has a maximum there.", "The values leave out spin–orbit coupling.", "The remaining notes are on the crystal's structure and ground state.", "r²SCAN puts the magnetic metals Cr, Fe and Co too low in energy beside many of their compounds, so one that has been made can seem unstable, most of all where that element is among its competing phases.", "r²SCAN can give a metal moments that are too large, or that the real one lacks, and can choose the wrong order."], "values": {"mean_charges_e": {"Ti": 1.43, "Co": -0.8, "Pt": -1.26}, "mean_basin_volumes_Å3": {"Ti": 9.3, "Co": 13.8, "Pt": 20.9}}, "structure": {"cell": {"a": 6.752, "c": 2.948}, "sites": [["Ti", "4g", 0.1801, 0.6801, 0], ["Co", "4h", 0.3793, 0.8793, 0.5], ["Pt", "2b", 0, 0, 0.5]], "relaxed_in": "r²SCAN", "starting_structure": "a calculated one from the Alexandria database"}, "ground_state": {"method": "r²SCAN", "program": "our DFT code", "energy_above_hull_meV_per_atom": 77, "magnetic_order": "antiferromagnetic"}, "run_times": {"this_property": ["Our DFT code, r²SCAN single point with Bader charges (10 atoms, 648 k-points, spin-polarised): 52 s on 16 vCPUs (AMD EPYC)."]}}